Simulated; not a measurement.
{"formula": "ScTe", "space_group": "P6_3/mmc", "property": "relaxed structure and formation energy", "method": {"name": "r²SCAN+rVV10", "program": "dft", "known_error": "On compounds with a large volume per atom in our tests, it missed measured formation enthalpies by 0.06 eV per atom and volumes by 1.7% on average. Its competing phases and elements may have used one too. Put on one zero, their energies agreed within 0.13 meV per atom in nine of ten, but about one magnetic run in fifty ended in another state."}, "notes": ["A learned potential took the relaxation's first steps, and DFT finished it. No distortion of lower symmetry was looked for, except any that an order of spins or orbitals brings, so the crystal may be unstable against one.", "The values with spin–orbit coupling rest on a further run, with no atom moved. All the others leave it out.", "The hull is built from a list of measured and predicted phases of these elements, in the same method. Most of those were relaxed by a learned potential and then loosely by DFT, which in a few left the potential's cell as it was.", "In our tests the cohesive energies of 22 transition metals missed by 0.4 eV per atom on average, and a compound carries its elements' errors in proportion.", "The states at the Fermi level are averaged over about 0.1 eV.", "The formation energy is relative to hcp Sc (ferromagnetic in r²SCAN+rVV10, unlike the real metal; the moments lower that metal by about 40 meV per Sc atom) and trigonal Te.", "The relaxed crystal is itself among the listed phases, one from the Materials Project.", "This is the lowest state found from eight collinear starts."], "values": {"formation_energy_eV_per_atom": -1.363, "energy_above_hull_meV_per_atom": 0, "cohesive_energy_eV_per_atom": 4.72, "band_gap_eV": 0.0, "states_at_fermi_level_per_eV_per_atom": 0.68, "unenhanced_sommerfeld_coefficient_mJ_per_K2_per_mol_of_atoms": 1.6, "density_g_per_cm3": 5.66, "volume_Å3_per_atom": 25.31, "magnetic_order": "none", "formation_energy_with_spin_orbit_eV_per_atom": -1.353, "band_gap_with_spin_orbit_eV": 0.0, "states_at_fermi_level_with_spin_orbit_per_eV_per_atom": 0.68, "dimensions_of_bonding": 3, "is_polar": false, "nearest_neighbours_Å": {"Sc–Te": 2.94}, "neighbours": {"Sc": "6 Te at 2.94 Å and 2 Sc at 3.45 Å [ScTe₆ octahedron]", "Te": "6 Sc at 2.94 Å"}, "lowest_mixture_of_other_formulas": [{"formula": "Sc7Te8", "space_group": "P-1", "share_of_atoms": 0.75, "formation_energy_eV_per_atom": -1.423, "structure_is_from": "our own calculations"}, {"formula": "Sc3Te2", "space_group": "Pnma", "share_of_atoms": 0.25, "formation_energy_eV_per_atom": -1.116, "structure_is_from": "Alexandria"}], "energy_above_that_mixture_meV_per_atom": -16}, "measured": ["Measured: density 5.65 g/cm³ (hexagonal, 298 K)."], "structure": {"cell": {"a": 4.116, "c": 6.902}, "sites": [["Sc", "2a", 0, 0, 0], ["Te", "2c", "1/3", "2/3", 0.25]], "relaxed_in": "r²SCAN+rVV10", "before_relaxation": {"source": "a calculated one from the Materials Project", "space_group": "P6_3/mmc", "cell": {"a": 4.163, "c": 6.883}, "sites": [["Sc", "2a", 0, 0, 0], ["Te", "2c", "1/3", "2/3", 0.25]]}}, "notes_on_the_results": {"notes": ["Through its 6 Te, Sc shares faces with 2 Sc, edges with 6 Sc, and corners with 12 Sc (Sc–Te–Sc 132°).", "Another structure of this formula, a measured one (COD 2018282) in space group P6_3/mmc too but with its atoms arranged differently, lies 17 meV per atom above the crystal."]}, "run_times": {"relaxation_and_ground_state": ["r²SCAN+rVV10 single point, 10 runs: from 4 s (4 atoms, 405 k-points, light settings) to 14 s (4 atoms, 405 k-points, spin-polarised, light settings) on 4 vCPUs (AMD EPYC), summing to 74 s.", "r²SCAN+rVV10 single point, 3 runs (8 atoms, spin-polarised, light settings): from 6 s (250 k-points) to 8 s (300 k-points) on 16 vCPUs (AMD EPYC), summing to 21 s.", "r²SCAN+rVV10 relaxation (4 atoms, 486 k-points, 4 steps): 8 s on 4 vCPUs (AMD EPYC).", "r²SCAN+rVV10 relaxation, 3 runs (4 atoms, 2,560 k-points): from 14 s (7 steps) to 17 s (spin-polarised, 6 steps) on 16 vCPUs, summing to 46 s.", "r²SCAN+rVV10 single point with band energies (4 atoms, 600 k-points, bands at 188 k-points): 12 s on 4 vCPUs (AMD EPYC).", "r²SCAN+rVV10 single point with density of states (4 atoms, 1,764 k-points): 8 s on 4 vCPUs (AMD EPYC).", "r²SCAN+rVV10+SOC single point with density of states (4 atoms, 1,764 k-points): 7 s on 16 vCPUs (AMD EPYC).", "Together these used 27 vCPU-minutes."]}}